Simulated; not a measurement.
{"series": "On surfaces of ZrF₄, a metal atom takes 4 H in exchange for the surface's halide", "what_changes": "the face or the site", "about": "These values are gathered from the members' own records, and the series may have further members that aren't given here. A pair of members is compared in the methods that have both. The methods disagree on it if two put it in opposite orders, each by more than any stated margin, and it's otherwise too close to tell if one is within that margin. Signs are counted likewise. A percentage is null where the mean size is within the margin. Agreement between methods doesn't show that they're right.", "quantities": [{"quantity": "the energy to take up the last ligand from its acid, in eV", "methods_and_checks": ["A model of a step in thermal atomic layer etching. Materials and reagents are varied systematically, so this pair needn't be a known or workable etch. Each value is the energy of its equation's right side less the left, so a large positive one is a very unfavourable step. What isn't in square brackets is a gas. Each gas is the one written molecule, though some would condense or form dimers, as those of Al and Ga do strongly. Plane-wave PAW DFT, with no zero-point terms. Learned potentials proposed the structures, r²SCAN+rVV10 converged them, and any other method is a single point on those. RPBE has no dispersion term, so can put a state that dispersion binds, as it does a large adsorbed molecule, far too high. This sort missed our check against the temperatures at which chlorosilanes and TiCl₄ begin to etch fluoride powders, which tests only an order. Over 17 cases, the energy of an atom's whole removal from one flat face in r²SCAN+rVV10 put 28 of 38 like pairs (74%) in the measured order, where the mark was 75% and chance gives 50%. Those cases rest on seven slabs, and no other ligand or sort of surface was tested. With two or more ligands on the atom, one search alone can miss a far lower form. "], "members": [{"member": "amorphous ZrF₄", "note": "[Zr with 3 H] + H₂ → [Zr with 4 H] + HF. With 3 H, a form with a ligand on a neighbouring atom may lie lower. With 3 H, 1 H lies under the surface, and no way there was calculated. So that state's energy isn't that of binding on top. With 4 H, a form with a ligand on a neighbouring atom may lie lower. With 4 H, 2 H lie under the surface, and no way there was calculated. So that state's energy isn't that of binding on top. Its own record lists a doubt.", "r²SCAN+rVV10": 2.11, "HSE06-D3(BJ)": 1.93, "rev-vdW-DF2": 2.02, "RPBE": 2.01, "ωB97M-V": 2.06}, {"member": "β-ZrF₄(-111)", "note": "[Zr with 3 H] + H₂ → [Zr with 4 H] + HF. With 3 H, a form with a ligand on a neighbouring atom may lie lower. With 3 H, 2 H lie under the surface, and no way there was calculated. So that state's energy isn't that of binding on top. With 3 H, the Zr atom has moved 3.1 Å from its site. With 4 H, a form with a ligand on a neighbouring atom may lie lower. With 4 H, 2 H lie under the surface, and no way there was calculated. So that state's energy isn't that of binding on top. With 4 H, the Zr atom has moved 3.1 Å from its site.", "r²SCAN+rVV10": 1.91, "HSE06-D3(BJ)": 1.6, "rev-vdW-DF2": 1.77, "RPBE": 1.5, "ωB97M-V": 1.82}, {"member": "β-ZrF₄(100)", "note": "[Zr with 3 H] + H₂ → [Zr with 4 H] + HF. With 3 H, a form with a ligand on a neighbouring atom may lie lower. With 3 H, 1 H lies under the surface, and no way there was calculated. So that state's energy isn't that of binding on top. With 4 H, a form with a ligand on a neighbouring atom may lie lower. With 4 H, 2 H lie under the surface, and no way there was calculated. So that state's energy isn't that of binding on top.", "r²SCAN+rVV10": 2.09, "HSE06-D3(BJ)": 1.8, "rev-vdW-DF2": 1.97, "RPBE": 1.81, "ωB97M-V": 1.95}, {"member": "β-ZrF₄(100) with one added ZrF₄ unit", "note": "[Zr with 3 H] + H₂ → [Zr with 4 H] + HF. It starts from a rebuilt surface, 0.06 eV below the prepared one in r²SCAN+rVV10, in which the Zr atom has 6 F as neighbours. HSE06-D3(BJ), rev-vdW-DF2 and above all RPBE put the prepared surface below the rebuilt one, which shifts their values wherever only one side is rebuilt. With 3 H, a form with a ligand on a neighbouring atom may lie lower. With 3 H, 1 H lies under the surface, and no way there was calculated. So that state's energy isn't that of binding on top. With 3 H, the Zr atom has moved 2.8 Å from its place in the rebuilt surface. With 4 H, a form with a ligand on a neighbouring atom may lie lower. With 4 H, 1 H lies under the surface, and no way there was calculated. So that state's energy isn't that of binding on top. With 4 H, the Zr atom has moved 2.8 Å from its place in the rebuilt surface.", "r²SCAN+rVV10": 1.92, "HSE06-D3(BJ)": 1.63, "rev-vdW-DF2": 1.77, "RPBE": 1.49, "ωB97M-V": 1.85}], "agreement": {"margin": 0.03, "all methods but RPBE": {"on_each_member's_sign": {"agree": 4, "disagree": 0}, "on_each_pair's_order": {"agree": 4, "disagree": 0, "too_close_to_tell": 2}}, "all methods": {"on_each_member's_sign": {"agree": 4, "disagree": 0}, "on_each_pair's_order": {"agree": 4, "disagree": 0, "too_close_to_tell": 2}}, "HSE06-D3(BJ) against r²SCAN+rVV10": {"on_each_member's_sign": {"agree": 4, "disagree": 0}, "on_each_pair's_order": {"agree": 4, "disagree": 0, "too_close_to_tell": 2}, "mean_difference": -0.267, "mean_absolute_difference_as_percent_of_the_mean_size": 13.3, "mean_absolute_difference_in_changes_between_members_as_percent_of_their_mean_size": 50.6}, "rev-vdW-DF2 against r²SCAN+rVV10": {"on_each_member's_sign": {"agree": 4, "disagree": 0}, "on_each_pair's_order": {"agree": 4, "disagree": 0, "too_close_to_tell": 2}, "mean_difference": -0.125, "mean_absolute_difference_as_percent_of_the_mean_size": 6.2, "mean_absolute_difference_in_changes_between_members_as_percent_of_their_mean_size": 26.0}, "ωB97M-V against r²SCAN+rVV10": {"on_each_member's_sign": {"agree": 4, "disagree": 0}, "on_each_pair's_order": {"agree": 4, "disagree": 0, "too_close_to_tell": 2}, "mean_difference": -0.0875, "mean_absolute_difference_as_percent_of_the_mean_size": 4.4, "mean_absolute_difference_in_changes_between_members_as_percent_of_their_mean_size": 37.7}, "RPBE against r²SCAN+rVV10": {"on_each_member's_sign": {"agree": 4, "disagree": 0}, "on_each_pair's_order": {"agree": 4, "disagree": 0, "too_close_to_tell": 2}, "mean_difference": -0.305, "mean_absolute_difference_as_percent_of_the_mean_size": 15.2, "mean_absolute_difference_in_changes_between_members_as_percent_of_their_mean_size": 145.5}}}, {"quantity": "the energy for the atom to leave with its ligands, in eV", "methods_and_checks": ["A model of a step in thermal atomic layer etching. Materials and reagents are varied systematically, so this pair needn't be a known or workable etch. Each value is the energy of its equation's right side less the left, so a large positive one is a very unfavourable step. What isn't in square brackets is a gas. Each gas is the one written molecule, though some would condense or form dimers, as those of Al and Ga do strongly. Plane-wave PAW DFT, with no zero-point terms. Learned potentials proposed the structures, r²SCAN+rVV10 converged them, and any other method is a single point on those. RPBE has no dispersion term, so can put a state that dispersion binds, as it does a large adsorbed molecule, far too high. This sort missed our check against the temperatures at which chlorosilanes and TiCl₄ begin to etch fluoride powders, which tests only an order. Over 17 cases, the energy of an atom's whole removal from one flat face in r²SCAN+rVV10 put 28 of 38 like pairs (74%) in the measured order, where the mark was 75% and chance gives 50%. Those cases rest on seven slabs, and no other ligand or sort of surface was tested. With two or more ligands on the atom, one search alone can miss a far lower form. "], "members": [{"member": "amorphous ZrF₄", "note": "[Zr with 4 H] → [vacancy] + ZrH₄. With 4 H, a form with a ligand on a neighbouring atom may lie lower. With 4 H, 2 H lie under the surface, and no way there was calculated. So that state's energy isn't that of binding on top. Its own record lists a doubt.", "r²SCAN+rVV10": 4.4, "HSE06-D3(BJ)": 4.39, "rev-vdW-DF2": 4.08, "ωB97M-V": 4.13}, {"member": "β-ZrF₄(-111)", "note": "[Zr with 4 H] → [vacancy] + ZrH₄. With 4 H, a form with a ligand on a neighbouring atom may lie lower. With 4 H, 2 H lie under the surface, and no way there was calculated. So that state's energy isn't that of binding on top. With 4 H, the Zr atom has moved 3.1 Å from its site.", "r²SCAN+rVV10": 4.48, "HSE06-D3(BJ)": 4.59, "rev-vdW-DF2": 4.21, "RPBE": 3.25, "ωB97M-V": 4.15}, {"member": "β-ZrF₄(100)", "note": "[Zr with 4 H] → [vacancy] + ZrH₄. With 4 H, a form with a ligand on a neighbouring atom may lie lower. With 4 H, 2 H lie under the surface, and no way there was calculated. So that state's energy isn't that of binding on top.", "r²SCAN+rVV10": 4.37, "HSE06-D3(BJ)": 4.29, "rev-vdW-DF2": 3.86, "RPBE": 2.36, "ωB97M-V": 4.22}, {"member": "β-ZrF₄(100) with one added ZrF₄ unit", "note": "[Zr with 4 H] → [vacancy] + ZrH₄. It starts from a rebuilt surface, 0.06 eV below the prepared one in r²SCAN+rVV10, in which the Zr atom has 6 F as neighbours. HSE06-D3(BJ), rev-vdW-DF2 and above all RPBE put the prepared surface below the rebuilt one, which shifts their values wherever only one side is rebuilt. With 4 H, a form with a ligand on a neighbouring atom may lie lower. With 4 H, 1 H lies under the surface, and no way there was calculated. So that state's energy isn't that of binding on top. With 4 H, the Zr atom has moved 2.8 Å from its place in the rebuilt surface.", "r²SCAN+rVV10": 3.97, "HSE06-D3(BJ)": 3.95, "rev-vdW-DF2": 3.68, "RPBE": 2.59, "ωB97M-V": 3.72}]}, {"quantity": "the energy of the whole removal from this site, in eV", "methods_and_checks": ["A model of a step in thermal atomic layer etching. Materials and reagents are varied systematically, so this pair needn't be a known or workable etch. Each value is the energy of its equation's right side less the left, so a large positive one is a very unfavourable step. What isn't in square brackets is a gas. Each gas is the one written molecule, though some would condense or form dimers, as those of Al and Ga do strongly. Plane-wave PAW DFT, with no zero-point terms. Learned potentials proposed the structures, r²SCAN+rVV10 converged them, and any other method is a single point on those. RPBE has no dispersion term, so can put a state that dispersion binds, as it does a large adsorbed molecule, far too high. This sort missed our check against the temperatures at which chlorosilanes and TiCl₄ begin to etch fluoride powders, which tests only an order. Over 17 cases, the energy of an atom's whole removal from one flat face in r²SCAN+rVV10 put 28 of 38 like pairs (74%) in the measured order, where the mark was 75% and chance gives 50%. Those cases rest on seven slabs, and no other ligand or sort of surface was tested. With two or more ligands on the atom, one search alone can miss a far lower form. "], "members": [{"member": "amorphous ZrF₄", "note": "[surface] + 4 H₂ → [vacancy] + ZrH₄ + 4 HF. Its own record lists a doubt.", "r²SCAN+rVV10": 12.66, "HSE06-D3(BJ)": 11.67, "rev-vdW-DF2": 11.95, "RPBE": 10.46, "ωB97M-V": 12.15}, {"member": "β-ZrF₄(-111)", "note": "[surface] + 4 H₂ → [vacancy] + ZrH₄ + 4 HF.", "r²SCAN+rVV10": 12.43, "HSE06-D3(BJ)": 11.36, "rev-vdW-DF2": 11.58, "RPBE": 9.64, "ωB97M-V": 11.92}, {"member": "β-ZrF₄(100)", "note": "[surface] + 4 H₂ → [vacancy] + ZrH₄ + 4 HF.", "r²SCAN+rVV10": 13.14, "HSE06-D3(BJ)": 12.04, "rev-vdW-DF2": 12.12, "RPBE": 9.77, "ωB97M-V": 12.67}, {"member": "β-ZrF₄(100) with one added ZrF₄ unit", "note": "[surface] + 4 H₂ → [vacancy] + ZrH₄ + 4 HF. It starts from a rebuilt surface, 0.06 eV below the prepared one in r²SCAN+rVV10, in which the Zr atom has 6 F as neighbours. HSE06-D3(BJ), rev-vdW-DF2 and above all RPBE put the prepared surface below the rebuilt one, which shifts their values wherever only one side is rebuilt.", "r²SCAN+rVV10": 11.79, "HSE06-D3(BJ)": 10.48, "rev-vdW-DF2": 10.77, "RPBE": 8.25, "ωB97M-V": 11.3}], "agreement": {"margin": 0.03, "all methods but RPBE": {"on_each_member's_sign": {"agree": 4, "disagree": 0}, "on_each_pair's_order": {"agree": 6, "disagree": 0}}, "all methods": {"on_each_member's_sign": {"agree": 4, "disagree": 0}, "on_each_pair's_order": {"agree": 5, "disagree": 1}}, "HSE06-D3(BJ) against r²SCAN+rVV10": {"on_each_member's_sign": {"agree": 4, "disagree": 0}, "on_each_pair's_order": {"agree": 6, "disagree": 0}, "mean_difference": -1.12, "mean_absolute_difference_as_percent_of_the_mean_size": 8.9, "mean_absolute_difference_in_changes_between_members_as_percent_of_their_mean_size": 23.1}, "rev-vdW-DF2 against r²SCAN+rVV10": {"on_each_member's_sign": {"agree": 4, "disagree": 0}, "on_each_pair's_order": {"agree": 6, "disagree": 0}, "mean_difference": -0.9, "mean_absolute_difference_as_percent_of_the_mean_size": 7.2, "mean_absolute_difference_in_changes_between_members_as_percent_of_their_mean_size": 25.7}, "ωB97M-V against r²SCAN+rVV10": {"on_each_member's_sign": {"agree": 4, "disagree": 0}, "on_each_pair's_order": {"agree": 6, "disagree": 0}, "mean_difference": -0.495, "mean_absolute_difference_as_percent_of_the_mean_size": 4.0, "mean_absolute_difference_in_changes_between_members_as_percent_of_their_mean_size": 3.3}, "RPBE against r²SCAN+rVV10": {"on_each_member's_sign": {"agree": 4, "disagree": 0}, "on_each_pair's_order": {"agree": 5, "disagree": 1}, "mean_difference": -2.97, "mean_absolute_difference_as_percent_of_the_mean_size": 23.8, "mean_absolute_difference_in_changes_between_members_as_percent_of_their_mean_size": 107.5}}}, {"quantity": "the energy to take up the last ligand from another reagent, in eV", "methods_and_checks": ["A model of a step in thermal atomic layer etching. Materials and reagents are varied systematically, so this pair needn't be a known or workable etch. Each value is the energy of its equation's right side less the left, so a large positive one is a very unfavourable step. What isn't in square brackets is a gas. Each gas is the one written molecule, though some would condense or form dimers, as those of Al and Ga do strongly. Plane-wave PAW DFT, with no zero-point terms. Learned potentials proposed the structures, r²SCAN+rVV10 converged them, and any other method is a single point on those. RPBE has no dispersion term, so can put a state that dispersion binds, as it does a large adsorbed molecule, far too high. This sort missed our check against the temperatures at which chlorosilanes and TiCl₄ begin to etch fluoride powders, which tests only an order. Over 17 cases, the energy of an atom's whole removal from one flat face in r²SCAN+rVV10 put 28 of 38 like pairs (74%) in the measured order, where the mark was 75% and chance gives 50%. Those cases rest on seven slabs, and no other ligand or sort of surface was tested. With two or more ligands on the atom, one search alone can miss a far lower form. "], "members": [{"member": "amorphous ZrF₄", "note": "[Zr with 3 H] + SiH₄ → [Zr with 4 H] + SiH₃F. With 3 H, a form with a ligand on a neighbouring atom may lie lower. With 3 H, 1 H lies under the surface, and no way there was calculated. So that state's energy isn't that of binding on top. With 4 H, a form with a ligand on a neighbouring atom may lie lower. With 4 H, 2 H lie under the surface, and no way there was calculated. So that state's energy isn't that of binding on top. Its own record lists a doubt.", "r²SCAN+rVV10": 0.96, "HSE06-D3(BJ)": 0.93, "rev-vdW-DF2": 0.92, "RPBE": 1.03, "ωB97M-V": 0.95}, {"member": "β-ZrF₄(-111)", "note": "[Zr with 3 H] + SiH₄ → [Zr with 4 H] + SiH₃F. With 3 H, a form with a ligand on a neighbouring atom may lie lower. With 3 H, 2 H lie under the surface, and no way there was calculated. So that state's energy isn't that of binding on top. With 3 H, the Zr atom has moved 3.1 Å from its site. With 4 H, a form with a ligand on a neighbouring atom may lie lower. With 4 H, 2 H lie under the surface, and no way there was calculated. So that state's energy isn't that of binding on top. With 4 H, the Zr atom has moved 3.1 Å from its site.", "r²SCAN+rVV10": 0.75, "HSE06-D3(BJ)": 0.61, "rev-vdW-DF2": 0.67, "RPBE": 0.53, "ωB97M-V": 0.71}, {"member": "β-ZrF₄(100)", "note": "[Zr with 3 H] + SiH₄ → [Zr with 4 H] + SiH₃F. With 3 H, a form with a ligand on a neighbouring atom may lie lower. With 3 H, 1 H lies under the surface, and no way there was calculated. So that state's energy isn't that of binding on top. With 4 H, a form with a ligand on a neighbouring atom may lie lower. With 4 H, 2 H lie under the surface, and no way there was calculated. So that state's energy isn't that of binding on top.", "r²SCAN+rVV10": 0.93, "HSE06-D3(BJ)": 0.8, "rev-vdW-DF2": 0.87, "RPBE": 0.84, "ωB97M-V": 0.84}, {"member": "β-ZrF₄(100) with one added ZrF₄ unit", "note": "[Zr with 3 H] + SiH₄ → [Zr with 4 H] + SiH₃F. It starts from a rebuilt surface, 0.06 eV below the prepared one in r²SCAN+rVV10, in which the Zr atom has 6 F as neighbours. HSE06-D3(BJ), rev-vdW-DF2 and above all RPBE put the prepared surface below the rebuilt one, which shifts their values wherever only one side is rebuilt. With 3 H, a form with a ligand on a neighbouring atom may lie lower. With 3 H, 1 H lies under the surface, and no way there was calculated. So that state's energy isn't that of binding on top. With 3 H, the Zr atom has moved 2.8 Å from its place in the rebuilt surface. With 4 H, a form with a ligand on a neighbouring atom may lie lower. With 4 H, 1 H lies under the surface, and no way there was calculated. So that state's energy isn't that of binding on top. With 4 H, the Zr atom has moved 2.8 Å from its place in the rebuilt surface.", "r²SCAN+rVV10": 0.77, "HSE06-D3(BJ)": 0.63, "rev-vdW-DF2": 0.67, "RPBE": 0.52, "ωB97M-V": 0.74}], "agreement": {"margin": 0.03, "all methods but RPBE": {"on_each_member's_sign": {"agree": 4, "disagree": 0}, "on_each_pair's_order": {"agree": 4, "disagree": 0, "too_close_to_tell": 2}}, "all methods": {"on_each_member's_sign": {"agree": 4, "disagree": 0}, "on_each_pair's_order": {"agree": 4, "disagree": 0, "too_close_to_tell": 2}}, "HSE06-D3(BJ) against r²SCAN+rVV10": {"on_each_member's_sign": {"agree": 4, "disagree": 0}, "on_each_pair's_order": {"agree": 4, "disagree": 0, "too_close_to_tell": 2}, "mean_difference": -0.11, "mean_absolute_difference_as_percent_of_the_mean_size": 12.9, "mean_absolute_difference_in_changes_between_members_as_percent_of_their_mean_size": 43.0}, "rev-vdW-DF2 against r²SCAN+rVV10": {"on_each_member's_sign": {"agree": 4, "disagree": 0}, "on_each_pair's_order": {"agree": 4, "disagree": 0, "too_close_to_tell": 2}, "mean_difference": -0.07, "mean_absolute_difference_as_percent_of_the_mean_size": 8.2, "mean_absolute_difference_in_changes_between_members_as_percent_of_their_mean_size": 25.3}, "ωB97M-V against r²SCAN+rVV10": {"on_each_member's_sign": {"agree": 4, "disagree": 0}, "on_each_pair's_order": {"agree": 4, "disagree": 0, "too_close_to_tell": 2}, "mean_difference": -0.0425, "mean_absolute_difference_as_percent_of_the_mean_size": 5.0, "mean_absolute_difference_in_changes_between_members_as_percent_of_their_mean_size": 31.6}, "RPBE against r²SCAN+rVV10": {"on_each_member's_sign": {"agree": 4, "disagree": 0}, "on_each_pair's_order": {"agree": 4, "disagree": 0, "too_close_to_tell": 2}, "mean_difference": -0.122, "mean_absolute_difference_as_percent_of_the_mean_size": 18.5, "mean_absolute_difference_in_changes_between_members_as_percent_of_their_mean_size": 138.0}}}, {"quantity": "the energy of the whole removal from this site by that reagent, in eV", "methods_and_checks": ["A model of a step in thermal atomic layer etching. Materials and reagents are varied systematically, so this pair needn't be a known or workable etch. Each value is the energy of its equation's right side less the left, so a large positive one is a very unfavourable step. What isn't in square brackets is a gas. Each gas is the one written molecule, though some would condense or form dimers, as those of Al and Ga do strongly. Plane-wave PAW DFT, with no zero-point terms. Learned potentials proposed the structures, r²SCAN+rVV10 converged them, and any other method is a single point on those. RPBE has no dispersion term, so can put a state that dispersion binds, as it does a large adsorbed molecule, far too high. This sort missed our check against the temperatures at which chlorosilanes and TiCl₄ begin to etch fluoride powders, which tests only an order. Over 17 cases, the energy of an atom's whole removal from one flat face in r²SCAN+rVV10 put 28 of 38 like pairs (74%) in the measured order, where the mark was 75% and chance gives 50%. Those cases rest on seven slabs, and no other ligand or sort of surface was tested. With two or more ligands on the atom, one search alone can miss a far lower form. "], "members": [{"member": "amorphous ZrF₄", "note": "[surface] + 4 SiH₄ → [vacancy] + ZrH₄ + 4 SiH₃F. Its own record lists a doubt.", "r²SCAN+rVV10": 8.03, "HSE06-D3(BJ)": 7.68, "rev-vdW-DF2": 7.55, "RPBE": 6.56, "ωB97M-V": 7.74}, {"member": "β-ZrF₄(-111)", "note": "[surface] + 4 SiH₄ → [vacancy] + ZrH₄ + 4 SiH₃F.", "r²SCAN+rVV10": 7.81, "HSE06-D3(BJ)": 7.36, "rev-vdW-DF2": 7.18, "RPBE": 5.75, "ωB97M-V": 7.51}, {"member": "β-ZrF₄(100)", "note": "[surface] + 4 SiH₄ → [vacancy] + ZrH₄ + 4 SiH₃F.", "r²SCAN+rVV10": 8.51, "HSE06-D3(BJ)": 8.04, "rev-vdW-DF2": 7.72, "RPBE": 5.88, "ωB97M-V": 8.26}, {"member": "β-ZrF₄(100) with one added ZrF₄ unit", "note": "[surface] + 4 SiH₄ → [vacancy] + ZrH₄ + 4 SiH₃F. It starts from a rebuilt surface, 0.06 eV below the prepared one in r²SCAN+rVV10, in which the Zr atom has 6 F as neighbours. HSE06-D3(BJ), rev-vdW-DF2 and above all RPBE put the prepared surface below the rebuilt one, which shifts their values wherever only one side is rebuilt.", "r²SCAN+rVV10": 7.16, "HSE06-D3(BJ)": 6.48, "rev-vdW-DF2": 6.37, "ωB97M-V": 6.88}]}]}